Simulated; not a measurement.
{"step": "SiCHCH2* → CH2CH* + Si*", "face": "θ-CuAl₂(001)", "about": "Part of a network of reactions for the thermal atomic layer deposition of CuAl2 on itself. The slab was cut from the crystal at rev-vdW-DF2's lattice (a = 6.044, c = 4.870 Å), and is 7.1 Å thick, with its lowest 55% of atoms held and Al outermost. In rev-vdW-DF2 it had the lowest surface energy of 29 endings of 9 low-index faces that aren't polar, each in its smallest cell, at chemical potentials midway between those of the film's equilibria with its two neighbouring solids. In rev-vdW-DF2's tests of this slab with Cl, CO and an adatom, a finer k-mesh than the energies' moved an energy of adsorption by up to 0.07 eV (5.8%), a wider cell (where the site was the same) by 0.02 eV (1.8%), and more held layers by 0.10 eV (8.0%), where the percentages are of those energies' mean size. The film is taken to be this form of the crystal, though it may grow in another, or be amorphous.", "method": "Plane-wave PAW DFT in our DFT code. rev-vdW-DF2 made the structures and vibrations, from starts that learned potentials proposed, and r²SCAN+rVV10, optB88-vdW and RPBE are single points on those structures. optB88-vdW is close kin to rev-vdW-DF2, so their agreement shows little, and RPBE has no dispersion, so it binds large fragments too weakly. A star marks what is adsorbed. Each fragment is alone in its cell on a clean face, where a film that grows is crowded and rough. Energies are electronic, with no zero-point energy unless they say so. The slab is Al64Cu24, with its lowest 48 atoms held, in a cell of 1.46 nm² by 22.5 Å, with a dipole correction. Its k-mesh is 3×3 for structures and 3×3 for energies, which are extrapolated from a Gaussian smearing of 0.2 eV. Each energy had a search for lower electronic states. rev-vdW-DF2's also tested for a magnet, and the other methods have spin only where it found one. Wavenumbers are with the slab held still, so by the reduced mass the stretch of a bond to one of its atoms is too low, by up to about half where that atom is much the lighter. Reactants and products are each at their lowest found, and apart, from runs that aren't among those timed here. Atoms count as bonded within 1.22 times the sum of their covalent radii plus 0.1 Å, and hollows of different stacking aren't told apart.", "search": "The learned potential PET-MAD began 18 scans and 40 guesses with the bonds half made, and refined the lowest, which it also tried at 24 other places. Another learned potential climbed from 32 copies of the lowest tops. DFT tried 4 of the lowest paths, and a lower one may exist. Moves between sites and conformers are taken to be faster than the step. One calculator jumped between all these structures, which is the likely cause of any warning on its trajectory's energy.", "known_errors": ["Against 15 barriers of small molecules on Ru, Rh, Ir and NiAl, derived from measurements (three are those of functionals that match molecular beams, one of them RPBE), the mean absolute error was 0.41 eV (46% of the mean size) in rev-vdW-DF2, 0.50 (55%) in r²SCAN+rVV10, 0.35 (39%) in optB88-vdW and 0.16 (18%) in RPBE. On average rev-vdW-DF2 put the 7 from the gas 0.56 eV (77%) too low, the 5 splittings on the surface 0.29 eV (31%) too low and the 3 recombinations 0.28 eV (22%) too high. In rev-vdW-DF2, 29 differences between them of over 0.2 eV (0.87 on average) were 58% off, and 86% had the right sign. So rev-vdW-DF2 missed our pass mark (0.2 eV and 25%, with differences under 50% off and 85% right in sign). RPBE met it. Trends between faces are barely tested. No measured case had a halogen, a precursor or a large ligand, or was on Mo or a silicide.", "A random 162 steps were searched again on PET-MAD alone, about three times as hard and from another seed. In rev-vdW-DF2 its top was over 0.1 eV lower (about 14% of a typical barrier) in 24, and that much higher in 11. Only 10 of the lower ones were converged saddles that lead to the products, and those were at most 0.5 eV lower.", "As a test of the program alone, VASP made r²SCAN+rVV10 single points on the same structures for 1099 steps of smaller fragments without spin. Its barriers differed from our DFT code's by a mean 0.004 eV (0.6% of their mean size), and by at most 0.03."], "outcome": "The top is a saddle that was converged on DFT's forces, with a negative curvature along its mode. DFT relaxations from its two sides gave the structures before and after it. Those could stop at 0.05 eV/Å, so either may be a shelf and no true minimum.", "top_above_the_reactants_eV": {"rev-vdW-DF2": 0.58, "r²SCAN+rVV10": 0.55, "optB88-vdW": 0.6, "RPBE": 0.61, "range": "0.06 eV, 10% of their mean size (0.05 eV without RPBE)"}, "reaction_energy_eV": {"rev-vdW-DF2": -0.83, "r²SCAN+rVV10": -0.97, "optB88-vdW": -0.84, "RPBE": -0.89, "range": "0.14 eV, 16% of their mean size (0.14 eV without RPBE)", "signs": "agree"}, "rates": {"about": "By transition-state theory, at kT/h over the highest in free energy of the top and the two sides, with no tunnelling, diffusion or count of equivalent paths. Where two fragments meet, a constant is per site, and is to be multiplied by both coverages. The adsorbate's atoms vibrate harmonically on a rigid slab, with imaginary modes and those under 50 cm⁻¹ raised to that, which understates the entropy of what is loosely bound.", "°C": [200, 300, 400], "forward": {"rev-vdW-DF2_zero_point_change_to_the_top_eV": -0.05, "rev-vdW-DF2_prefactor_over_the_top_at_300_°C_per_s": "1.4e+13", "log10_rate_constant_per_s": {"rev-vdW-DF2": [7.4, 8.4, 9.2], "r²SCAN+rVV10": [7.7, 8.7, 9.4], "optB88-vdW": [7.3, 8.3, 9.1], "RPBE": [7.0, 8.2, 9.0], "range": [0.7, 0.5, 0.4], "range_without_RPBE": [0.4, 0.4, 0.3]}}, "backward": {"rev-vdW-DF2_zero_point_change_to_the_top_eV": -0.02, "rev-vdW-DF2_prefactor_over_the_top_at_300_°C_per_s": "1.1e+13", "log10_rate_constant_per_s": {"rev-vdW-DF2": [-1.8, 0.8, 2.6], "r²SCAN+rVV10": [-3.0, -0.2, 1.8], "optB88-vdW": [-2.1, 0.6, 2.5], "RPBE": [-2.7, 0.1, 2.0], "range": [1.2, 1.0, 0.8], "range_without_RPBE": [1.2, 1.0, 0.8]}}}, "in_rev-vdW-DF2": {"apart": {"SiCHCH2*": "C to 1 Al (×2); Si to 3 Al and 1 Cu", "CH2CH*": "C to 2 Al; C to 1 Al", "Si*": "Si to 4 Al and 1 Cu"}, "along_the_path": {"before": {"eV_against_the_top_on_the_structures_mesh": -0.47, "parting_C4–Si6_Å": 1.95, "bonded": "C to 1 Al (×2); Si to 4 Al and 1 Cu"}, "top": {"eV_against_the_top_on_the_structures_mesh": 0.0, "parting_C4–Si6_Å": 2.37, "bonded": "C to 1 Al (×2); Si to 4 Al and 1 Cu"}, "after": {"eV_against_the_top_on_the_structures_mesh": -0.96, "parting_C4–Si6_Å": 3.77, "bonded": "C to 1 Al; C to 2 Al; Si to 4 Al and 1 Cu"}}, "at_the_top": {"bonds_to_the_slab_Å": {"C1–Al(s)": [2.0], "C4–Al(s)": [1.97], "Si6–Cu(s)": [2.51], "Si6–Al(s)": [2.56, 2.58, 2.66, 3.04]}, "own_bonds_Å": {"C1–H2": 1.1, "C1–H3": 1.11, "C1–C4": 1.53, "C4–H5": 1.1, "C4–Si6": 2.37}, "bader_charge_e": -2.3, "bader_charges_e": {"C1": -0.63, "H2": -0.0, "H3": -0.01, "C4": -1.09, "H5": 0.02, "Si6": -0.59}, "work_function_eV": {"clean": 4.06, "with_it": 4.15}, "d_band_centre_of_the_bonded_atoms_when_clean_eV": -3.8, "largest_move_of_a_slab_atom_Å": 0.78, "wavenumbers_cm-1": "204i 125 203 211 250 284 450 499 571 728 954 983 1046 1147 1369 2888 2925 2939", "structure_Å": "C1 0.00 0.00 2.05; H2 0.27 0.76 2.81; H3 -0.75 -0.66 2.53; C4 1.24 -0.75 1.56; H5 2.06 -0.85 2.30; Si6 0.66 -3.03 1.42; Al(s) -0.77 0.84 0.41; Al(s) 1.61 -1.34 -0.28; Cu(s) 0.62 -3.49 -1.05; Al(s) 2.57 -4.49 0.27; Al(s) -1.52 -2.61 0.15; Al(s) -0.37 -5.57 0.10"}}, "notes_on_the_results": {"doubts": ["The top moves an atom of the slab by 0.78 Å, so it doesn't simply lie on the face as that was cut."]}, "run_times": ["a search for a fragment's poses with the learned potential PET-MAD (94 atoms): 563 s on 16 vCPUs (AMD EPYC).", "a search for a step's saddles with the learned potential PET-MAD (94 atoms): 649 s on 16 vCPUs (AMD EPYC).", "rev-vdW-DF2 search for a saddle and its ends in our DFT code, with the learned potential PET-MAD choosing the steps, 2 runs (94 atoms): 912 to 1,529 s each on 16 vCPUs (AMD EPYC).", "rev-vdW-DF2 relaxation of a slab in our DFT code (88 atoms): 45 s on 16 vCPUs (AMD EPYC).", "rev-vdW-DF2 single point on a slab in our DFT code, with a search for lower electronic states, 3 runs (88 to 94 atoms): 23 to 359 s each on 16 vCPUs (AMD EPYC).", "r²SCAN+rVV10 single point on a slab in our DFT code, with a search for lower electronic states, 2 runs (88 to 94 atoms): 96 to 187 s each on 16 vCPUs (AMD EPYC).", "optB88-vdW single point on a slab in our DFT code, with a search for lower electronic states, 2 runs (88 to 94 atoms): 29 to 71 s each on 16 vCPUs (AMD EPYC).", "RPBE single point on a slab in our DFT code, with a search for lower electronic states, 2 runs (88 to 94 atoms): 28 to 40 s each on 16 vCPUs (AMD EPYC).", "searches for saddles and their ends with a learned potential, and not DFT (94 atoms): 16 s on one shared H100.", "rev-vdW-DF2 force constants of an adsorbate by finite differences in our DFT code (94 atoms): 1,170 s on 16 vCPUs (AMD EPYC)."]}